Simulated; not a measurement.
{"formula": "Ba2LaMoO6", "space_group": "C2/m", "property": "a calculation that gave no result", "of": {"calculation": "magnetocrystalline anisotropy", "settings": {"functional": "r2SCAN", "self-consistent": false}}, "method": {"name": "magnetocrystalline anisotropy, for the crystal as relaxed in r²SCAN+U (U = 2.7 eV on Mo)", "program": "dft"}, "notes": ["The remaining notes are on the crystal's structure and ground state.", "The gap in r²SCAN+U may be too narrow, but a U on Mo or W can also open a gap in a crystal that is really a metal.", "r²SCAN+U can choose the wrong magnetic order, or give one to a crystal that really has none.", "A U can give moments to a compound with one d electron that really has none, as it does the metal SrVO₃, and VO₂, whose ions really pair.", "With a U, an order of the d orbitals can distort a crystal far more than it really does."], "structure": {"cell": {"a": 10.435, "b": 6.107, "c": 6.168, "beta": 125.54}, "sites": [["Ba", "4i", 0.2471, 0, 0.7376], ["La", "2a", 0, 0, 0], ["Mo", "2d", 0, 0.5, 0.5], ["O", "4i", 0.2807, 0, 0.2126], ["O", "8j", 0.0385, 0.2666, 0.3105]], "relaxed_in": "r²SCAN+U (U = 2.7 eV on Mo)", "starting_structure": "a guess, made by putting other elements into another crystal's structure, and relaxing or resizing it with learned potentials"}, "ground_state": {"method": "r²SCAN+U", "program": "dft", "energy_above_hull_meV_per_atom": 16, "magnetic_order": "antiferromagnetic"}, "notes_on_the_results": {"notes": ["The anisotropy is not settled, since second variation couldn't be solved, and self-consistent runs alone aren't made for an order of so low a symmetry. The finest k-mesh has 60 points, with a smearing of 0.05 eV.", "The remaining notes are on the crystal's structure and ground state.", "The crystal's relaxation began in space group Fm-3m with 10 atoms in the primitive cell, and didn't keep that symmetry."]}, "run_times": {"this_calculation": ["r²SCAN single point with force-theorem magnetic anisotropy, stopped by an error (20 atoms, 32 k-points, spin-polarised): 74 s on 16 vCPUs (Intel Xeon).", "r²SCAN single point, 2 runs (20 atoms, spin-polarised): 36 s (32 k-points) and 77 s (60 k-points) on 16 vCPUs (Intel Xeon).", "pymatgen, Ewald sums of magnetic dipoles: 1 s on 4 vCPUs (AMD EPYC).", "Together these used 50 vCPU-minutes."]}}